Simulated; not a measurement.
{"material": "amorphous Zr₅₀N₄₀W₁₀", "nominal_atomic_percent": {"N": 40.0, "W": 10.0, "Zr": 50.0}, "how_its_cells_were_made": "The learned potential PET-MAD-S 1.6 cooled 6 melts of about 100 atoms (starting temperature 3900 to 4400 K) at 91 to 290 K/ps, with its pressure corrected to DFT's, to 45% of their starting temperature, and then to 300 K in a few ps. VASP, in r²SCAN at one k-point, without spin, then relaxed each glass's atoms and volume at 0 K. Springs keep nitrogen atoms from pairing while a cell is hot, so a real melt might lose that nitrogen as gas. So fast a quench leaves more disorder than a real glass has, and the composition may really crystallise or unmix.", "cell": "Number 2 of 6. One cell's values scatter about the glass's.", "atoms_in_the_cell": {"N": 40, "W": 10, "Zr": 50}, "structure": {"method": "A learned potential's quench, relaxed in r²SCAN by VASP.", "cubic_cell_side_angstrom": 11.439, "positions_angstrom": {"N": [[0.52, 4.52, 5.49], [11.08, 1.4, 6.81], [8.84, 7.71, 5.32], [5.81, 9.27, 4.77], [1.44, 3.2, 8.67], [8.46, 0.11, 1.75], [6.12, 5.92, 2.95], [3.2, 2.17, 2.84], [2.77, 2.94, 11.26], [0.55, 9.93, 5.5], [5.52, 3.59, 6.95], [0.4, 6.19, 9.65], [9.86, 5.18, 3.64], [10.29, 3.51, 10.69], [7.67, 8.55, 2.43], [5.81, 0.98, 3.5], [2.98, 0.18, 0.34], [4.75, 8.96, 2.2], [7.63, 11.16, 7.7], [1.19, 8.27, 0.79], [0.39, 7.15, 3.85], [0.82, 7.22, 6.7], [2.77, 5.79, 0.57], [9.9, 2.51, 2.23], [4.87, 1.02, 6.34], [4.09, 1.4, 9.0], [8.76, 6.2, 10.92], [8.6, 2.31, 8.26], [6.51, 2.37, 0.58], [11.29, 0.57, 9.79], [10.25, 9.89, 7.62], [2.52, 10.76, 3.17], [3.14, 4.87, 6.39], [0.57, 1.88, 3.76], [9.1, 5.43, 7.1], [5.91, 6.52, 6.25], [8.35, 2.88, 4.97], [10.08, 9.11, 10.48], [10.16, 9.63, 3.25], [3.02, 5.25, 3.42]], "W": [[7.02, 5.57, 9.98], [1.97, 8.96, 6.46], [2.92, 9.37, 9.03], [6.46, 9.82, 8.75], [8.21, 8.21, 10.02], [5.2, 7.76, 9.66], [3.63, 11.17, 7.44], [4.45, 11.07, 10.24], [6.12, 4.28, 1.4], [4.65, 5.71, 11.07]], "Zr": [[5.96, 9.07, 0.41], [9.78, 4.45, 1.32], [2.11, 1.42, 9.96], [1.4, 5.07, 7.68], [10.58, 6.14, 5.75], [4.86, 2.96, 10.46], [7.62, 3.99, 7.38], [7.77, 7.17, 7.3], [2.1, 3.47, 4.43], [7.71, 2.04, 2.44], [7.79, 4.76, 3.8], [10.32, 1.48, 0.26], [9.84, 9.61, 5.51], [6.2, 2.41, 5.15], [9.16, 9.63, 1.18], [9.78, 5.41, 9.15], [3.51, 2.69, 7.12], [11.25, 8.12, 8.42], [0.88, 0.59, 5.32], [3.79, 9.22, 4.11], [3.79, 0.78, 4.4], [1.11, 4.27, 10.77], [1.69, 0.96, 2.0], [6.26, 1.37, 8.21], [10.44, 3.28, 4.29], [4.78, 1.35, 1.53], [10.74, 2.36, 8.69], [7.52, 6.77, 1.22], [9.2, 10.81, 9.22], [8.97, 1.19, 6.3], [4.29, 6.75, 2.25], [4.84, 5.14, 4.94], [0.53, 11.04, 7.9], [10.64, 7.23, 11.38], [6.69, 10.42, 2.93], [10.19, 0.38, 3.12], [0.53, 10.11, 10.94], [1.24, 6.39, 2.02], [9.74, 7.36, 3.2], [2.1, 6.54, 5.0], [4.86, 5.48, 7.94], [8.02, 2.96, 10.4], [0.81, 9.26, 3.4], [3.29, 3.94, 1.64], [6.36, 10.86, 5.98], [4.87, 8.4, 6.79], [2.15, 7.2, 10.51], [7.14, 0.3, 11.37], [6.85, 7.55, 4.32], [3.04, 9.62, 1.09]]}}, "density": {"method": "The volume that VASP's r²SCAN gave after the learned potential's quench.", "known_error": "Against 31 measured amorphous metals it was 3% high on average, and its root-mean-square error in a change was 9%.", "g_per_cm3": 7.72}, "resistivity": {"method": "Calculated by the Kubo–Greenwood formula, in r²SCAN without spin, by our plane-wave PAW DFT code, at 500 eV on a shifted 3×3×3 mesh. The formula's delta function is broadened to a half-width of 0.1 eV at 1/e of its height. The conductivity is averaged over the axes. The structure is VASP's relaxed one, with no thermal motion, so the temperature enters only by the Fermi function. Spin–orbit coupling, localisation beyond the cell, and a real sample's impurities, voids and surfaces are left out.", "known_error": "It narrowly missed our bar on 93 measured amorphous metals with under 40% of Mn, Fe and Co. It was about 10% low on average, and the root-mean-square error of the logarithm was 26% (32% among films), against 53% for one constant. By a split made afterwards, the 71 that are based on transition metals give 21% against 28%, with 83% of clearly different pairs in the right order, where our bar is 85%. All ten that measure over 300 µΩ cm came out at 0.4 to 0.7 of that. Only one of the 93 held nitrogen, and none was a boride or phosphide of an early transition metal.", "cautions": ["Some of these results are doubtful; see the notes after them."], "at_300_k_microohm_cm": 319.0, "at_other_broadenings_microohm_cm": {"0.05 eV": 354.0, "0.2 eV": 298.0, "0.4 eV": 275.0}, "notes_on_the_results": {"cautions": ["In this cell, the program found no broadening at which the conductivity is level at 300 K.", "The ten checked alloys that were calculated at over 200 µΩ cm came out at 0.5 to 1.4 of their measured values, and mostly too low."]}}, "density_of_states": {"method": "Our sums over the same levels, in r²SCAN without spin, by our plane-wave PAW DFT code, each broadened by exp(−x²/s²) with s = 0.15 eV, and counting both spins.", "known_error": "It wasn't checked against measurements. A measured Sommerfeld coefficient is larger than the bare one, by the electrons' coupling to vibrations and spins.", "at_the_fermi_level_per_ev_and_atom": 0.39}, "run_times": ["r²SCAN ground state and Kubo–Greenwood sums in our DFT code (100 atoms): 175 s on 16 vCPUs (AMD EPYC)."]}